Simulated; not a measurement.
{"formula": "Ir3Te4Se2", "space_group": "C2/m", "property": "optical response and colour of a metal", "method": {"name": "r²SCAN", "program": "dft", "known_error": "In our tests on 21 metals, its reflectance near 633 nm missed the measured one by 4 percentage points in the median, but by 19 to 28 in copper, TiN and AuAl₂, and in an earlier test by 38 in VN."}, "notes": ["The spectrum is that of independent particles, without local fields or spin–orbit coupling. The free electrons' damping isn't calculated, but taken as 0.1 eV. The transitions between bands are smeared by 0.1 eV, and their lifetimes, which would smooth peaks and dips, are left out.", "A reflectance is a flat surface's at normal incidence, and the colour is that of its mirror reflection in daylight. They and ε are means over polarisations. The film is free-standing and has that mean ε, and the sunlight is AM1.5G. The sphere is far smaller than the wavelength, and a value for a range is a mean over photon energy.", "The lowest plasmon is taken as the first energy at which ε₁ rises through zero with an ε₂ under 2, or under 5 if that zero is sharp. The strongest peak of energy loss can lie far higher. Over 8 eV ε₁ often grazes zero, so the plasmon can be many eV wide, and another zero could have counted. Its energy hasn't been tested against measurement."], "caution": "The crystal's structure or ground state is in some doubt; see the notes after the results.", "values": {"unscreened_plasma_energy_of_free_electrons_eV": 2.16, "least_unscreened_plasma_energy_over_polarisations_eV": 1.66, "polarisation_of_plasmon_and_onset": "in the direction in which the crystal conducts best", "lowest_plasmon_eV": 20.26, "interband_onset_eV": null, "reflectance_percent": {"450 nm": 51, "550 nm": 49, "633 nm": 48, "650 nm": 48}, "permittivity_at_633_nm": {"ε1": 14, "ε2": 19}, "interband_ε2": {"0.5 eV": 13, "0.75 eV": 14, "1 eV": 17, "1.25 eV": 14, "1.5 eV": 16, "2 eV": 19, "3 eV": 18, "5 eV": 8.6}, "colour_CIELAB": {"L*": 75, "a*": 0, "b*": -2, "C*": 2}, "sunlight_absorbed_by_an_opaque_piece_percent": 52, "daylight_through_a_10_nm_film_percent": 21, "width_of_hyperbolic_range_eV": 0.01, "absorption_of_a_small_sphere_in_water_um2_per_um3": {"400 to 700 nm": 9.4, "700 to 1350 nm": 3.6}, "mean_interband_ε2_from_800_to_2500_nm": 15}, "structure": {"cell": {"a": 19.54, "b": 3.937, "c": 5.328, "beta": 92.77}, "sites": [["Ir", "2a", 0, 0, 0], ["Ir", "4i", 0.3446, 0, 0.5073], ["Te", "4i", 0.1174, 0, 0.7763], ["Te", "4i", 0.217, 0, 0.2539], ["Se", "4i", 0.4583, 0, 0.7344]], "relaxed_in": "r²SCAN", "starting_structure": "a calculated one from the Open Quantum Materials Database"}, "ground_state": {"method": "r²SCAN", "program": "dft", "energy_above_hull_meV_per_atom": 69, "magnetic_order": "none"}, "notes_on_the_results": {"notes": ["The free electrons' plasma energy is 2.16 eV (2.5 at 35° from c, 2.2 along b and 1.7 at 33° from a). The plasmon is given for light polarised in the direction in which the crystal conducts best. That polarisation's ε₁ first rises through zero at 0.62 eV, but with an ε₂ of 14 that is too damped to count as a plasmon. The lowest zero that is sharp, or has little loss, is the plasmon at 20.26 eV.", "Up to 8 eV, the mean ε₂ of the transitions between bands has a local peak of 22 at 2.6 eV. For light polarised in the direction in which the crystal conducts best, the ε₂ of the transitions between bands is already over 1 at 0.3 eV, the lowest energy that is looked at, so no onset is given. A clear window, in which it stays under 1 just above the plasmon, is looked for only where the plasmon lies under 5 eV.", "At 633 nm, depending on the polarisation, the reflectance runs from 45 to 53%, a contrast of 8 points.", "The absorption of a small sphere of it in water has no strong, clear peak between 0.5 and 5 eV, but rises to 58 μm² per μm³ by 5 eV. The sphere's plasmon needs ε₁ near −3.5 and a small ε₂.", "From 2.80 eV to 3.67 eV, ε₁ is negative for one polarisation and positive for another, and that is the widest of several such stretches. But to count as hyperbolic it has to be larger in size than ε₂ in both, and no such range is 0.05 eV wide. Within that stretch it comes nearest at 3.33 eV, where ε is −4.7 + 17i at 40° from a and 5.5 + 19i along b.", "The remaining notes are on the crystal's structure and ground state.", "The crystal lies 69 meV per atom above another structure of this formula, one from OQMD in space group C2/m too but with its atoms arranged differently."]}, "run_times": {"this_property": ["r²SCAN single point with independent-particle optics (9 atoms, 336 k-points, 168-point k-mesh for the optics, 148 bands, k·p interpolation between the k-points): 56 s on 16 vCPUs (Intel Xeon)."]}}